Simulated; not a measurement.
{"formula": "RhAs2", "space_group": "P2_1/c", "property": "elastic stiffness", "method": {"name": "r²SCAN, from the stresses under strains of about 1% with the atoms relaxed, at 0 K", "program": "our DFT code", "known_error": "In our tests of r²SCAN on semiconductors and insulators without moments, the bulk modulus was typically 6% from the measured one (167 crystals), and the shear modulus 4%, mostly too high (57)."}, "notes": ["The constants are the independent ones, in Voigt's notation, with x along a and y in the plane of a and b.", "The first three moduli are a polycrystal's, as Hill's means of Reuss's and Voigt's bounds, and they give the sound speeds and the Debye temperature. The hydrostatic bulk modulus is a single crystal's, in the limit of zero pressure. The minimum conductivity is Cahill's estimate of what vibrations alone would carry in the same solid fully disordered, at high temperature, and isn't the crystal's.", "An elastically stable crystal can still have unstable vibrations."], "caution": "The crystal's structure or ground state is in some doubt; see the notes after the results.", "values": {"bulk_modulus_GPa": 147, "shear_modulus_GPa": 91.6, "young_modulus_GPa": 228, "poisson_ratio": 0.24, "elastically_stable": true, "elastic_constants_GPa": {"C11": 273, "C12": 73.0, "C13": 81.3, "C22": 338, "C23": 69.1, "C33": 278, "C44": 83.0, "C55": 75.8, "C66": 102, "C15": 14.2, "C25": -15.1, "C35": -35.9, "C46": -25.1}, "density_g_per_cm3": 8.01, "hydrostatic_bulk_modulus_GPa": 145, "bulk_modulus_bounds_GPa": [145, 148], "shear_modulus_bounds_GPa": [86.8, 96.5], "universal_anisotropy_index": 0.58, "bulk_over_shear_modulus": 1.6, "young_moduli_along_x_y_z_GPa": [231, 308, 228], "linear_compressibilities_along_x_y_z_per_TPa": [2.3, 1.99, 2.58], "longitudinal_sound_speed_km_per_s": 5.8, "transverse_sound_speed_km_per_s": 3.38, "mean_sound_speed_km_per_s": 3.75, "debye_temperature_K": 430, "minimum_lattice_thermal_conductivity_W_per_m_K": 1.0}, "measured": ["Measured: density 8.127 g/cm³ (arsenopyrite, 298 K).", "Measured: density 8.09 g/cm³ (CoSb2 type, pycnometry).", "Measured: density 8.15 g/cm³ (CoSb2 type, X-ray density, X-ray diffraction)."], "structure": {"cell": {"a": 6.092, "b": 6.106, "c": 6.178, "beta": 114.17}, "sites": [["Rh", "4e", 0.2278, 0.0009, 0.2114], ["As", "4e", 0.1614, 0.1291, 0.8182], ["As", "4e", 0.3434, 0.6274, 0.1311]], "relaxed_in": "r²SCAN", "starting_structure": "a calculated one from the Materials Project"}, "ground_state": {"method": "r²SCAN", "program": "our DFT code", "energy_above_hull_meV_per_atom": 0, "magnetic_order": "none"}, "notes_on_the_results": {"notes": ["The remaining notes are on the crystal's structure and ground state.", "An estimate puts this formula's other structure higher. It rests on a stored DFT result in ABINIT's r²SCAN, shifted by a fit to the scale of our DFT code's r²SCAN. Only the shift depends on a structure that a learned potential relaxed.", "In r²SCAN, a gap as narrow as this crystal's is often half the real one, or less."]}, "run_times": {"this_property": ["Our DFT code, r²SCAN relaxation in a fixed cell for the elastic constants, 8 runs (12 atoms, 240 k-points): from 24 s to 42 s (both of those: 5 steps) on 16 vCPUs (AMD EPYC), summing to 4.2 min."]}}